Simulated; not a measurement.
{"formula": "K5TlF6", "space_group": "C2/m", "property": "effective masses", "method": {"name": "r²SCAN without spin–orbit coupling or phonons, as the bare bands' conductivity masses, averaged over each edge's carriers at 300 K", "program": "The DFT code and BoltzTraP2 26.3.1"}, "notes": ["A carrier's mass is the harmonic mean over directions.", "The distance to the next band is the least at one k-point, among the states within 0.1 eV of the edge.", "Spin–orbit coupling on its heavy atoms can change the masses markedly.", "Coordinates of k are in the reciprocal axes of the conventional cell.", "The remaining notes are on the crystal's structure and ground state.", "Without spin–orbit coupling, the gap in r²SCAN of a halide of Tl or Pb is typically about 10% too narrow.", "With spin–orbit coupling a gap in r²SCAN is usually too narrow, so it needn't be nearer the real one than the gap without."], "caution": "Some of these results are doubtful; see the notes after them.", "structure": {"cell": {"a": 6.57, "b": 11.376, "c": 6.569, "beta": 109.5}, "sites": [["K", "2a", 0, 0, 0], ["K", "4g", 0, 0.3349, 0], ["K", "4h", 0, 0.1669, 0.5], ["Tl", "2d", 0, 0.5, 0.5], ["F", "4i", 0.2431, 0, 0.7545], ["F", "8j", 0.2442, 0.1708, 0.2453]], "relaxed_in": "r²SCAN", "starting_structure": "a calculated one from the Alexandria database"}, "values": {"electron_mass_mₑ": 1.1, "electron_masses_by_direction_mₑ": {"at 6° from the normal to the ab plane": 0.88, "at 6° from a": 1.2, "along b": 1.2}, "electron_density_of_states_mass_mₑ": 1.1, "effective_density_of_conduction_states_at_300_K_per_cm3": 2.7e+19, "conduction_bottom_at": "zone-boundary point k = (0, 0, 0.5)", "distance_to_the_next_conduction_band_eV": 0.57, "hole_mass_mₑ": 9.5, "hole_masses_by_direction_mₑ": {"at 3° from [10−1]": 5.5, "along b": 14, "at 3° from [101]": 16}, "hole_density_of_states_mass_mₑ": 13, "effective_density_of_valence_states_at_300_K_per_cm3": 1.2e+21, "valence_top_at": "near k = (0.58, 0, 0.15)", "distance_to_the_next_valence_band_eV": 1.5}, "ground_state": {"method": "r²SCAN", "program": "dft", "energy_above_hull_meV_per_atom": 9, "magnetic_order": "none"}, "notes_on_the_results": {"on_the_method": {"known_error": "We have no test on bands as narrow as its holes', whose masses depend strongly on the functional, and whose real carriers often hop as small polarons."}}, "run_times": {"this_property": ["r²SCAN single point with band energies, 5 runs (12 atoms, 36 k-points): from 5 s (bands at 77 k-points) to 10 s (bands at 320 k-points) on 16 vCPUs (AMD EPYC), summing to 35 s.", "r²SCAN single point with band energies (12 atoms, 36 k-points, bands at 1 k-point): 11 s on 4 vCPUs (Intel Xeon).", "BoltzTraP2, band interpolation and Boltzmann transport (12 atoms, 3 bands, 446 irreducible k-points): 5 s on 4 vCPUs (AMD EPYC).", "Together these used 10 vCPU-minutes."]}}